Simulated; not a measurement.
{"formula": "BaCe2NiS5", "space_group": "I4/mcm", "property": "Bader charges", "method": {"name": "r²SCAN, with Bader's analysis of the density", "program": "our DFT code", "known_error": "In our tests on over 100 crystals, our DFT code's and VASP's mean charges of an element differed by 0.01 e in the median, and by about 0.3 e at most, in perchlorates, where our DFT code's match a calculation with all the electrons."}, "notes": ["Sites are numbered by element in the order of the structure's list, and are given only where an element's atoms differ by 0.05 e or more.", "A Bader charge is not an oxidation state: in a salt it's usually smaller, and in an alloy it also counts how the atoms share the space.", "Our own script averages the atoms' charges, and gives any maximum of the density on a bond between two like atoms of a non-metal or metalloid to those atoms.", "The remaining notes are on the crystal's structure and ground state.", "r²SCAN leaves the 4f electron of trivalent Ce at the Fermi level, which can make an insulator a metal. A partly filled 4f shell has several states in r²SCAN, and a calculation can end in one that is up to 0.1 eV per atom above the lowest.", "Beside the open 4f shell of trivalent Ce, Eu or Yb, the gap in r²SCAN usually opens at the 4f levels, and was 4 to 8 times too narrow in our tests on five oxides.", "r²SCAN can choose the wrong magnetic order, or give one to a crystal that really has none."], "caution": "The crystal's structure or ground state is in some doubt; see the notes after the results.", "values": {"mean_charges_e": {"Ba": 1.53, "Ce": 1.87, "Ni": 0.72, "S": -1.2}, "charges_of_unlike_sites_e": {"S1": -1.25, "S2": -1.18}, "mean_basin_volumes_Å3": {"Ba": 26.1, "Ce": 19.2, "Ni": 12.6, "S": 26.3}}, "structure": {"cell": {"a": 7.855, "c": 13.516}, "sites": [["Ba", "4a", 0, 0, 0.25], ["Ce", "8h", 0.1624, 0.6624, 0], ["Ni", "4b", 0, 0.5, 0.25], ["S", "4c", 0, 0, 0], ["S", "16l", 0.1455, 0.6455, 0.3645]], "relaxed_in": "r²SCAN", "starting_structure": "a calculated one from the Alexandria database"}, "ground_state": {"method": "r²SCAN", "program": "our DFT code", "energy_above_hull_meV_per_atom": 9, "magnetic_order": "antiferromagnetic"}, "notes_on_the_results": {"notes": ["The remaining notes are on the crystal's structure and ground state.", "In its magnetic order, a distortion strains the crystal by up to 0.6% and shifts atoms by up to 0.07 Å, which is averaged out in the structure that is given."]}, "run_times": {"this_property": ["Our DFT code, r²SCAN single point with Bader charges, with its SCF unconverged (36 atoms, 128 k-points, spin-polarised): 5.8 min on 16 vCPUs (AMD EPYC).", "Our DFT code, r²SCAN single point with Bader charges (36 atoms, 128 k-points, spin-polarised): 34 min on 32 vCPUs (Intel Xeon).", "Together these used 19 vCPU-hours."]}}